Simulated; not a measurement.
{"formula": "Al2Mo3O12", "space_group": "Pbcn", "property": "lattice thermal conductivity", "of": {"temperature_K": 600}, "method": {"name": "the phonons' Boltzmann equation by relaxation times, with three-phonon and isotope scattering, and wave-like tunnelling between branches, on forces from r²SCAN", "program": "The DFT code and phono3py 4.13, with our own scripts for the force constants", "known_error": "In our tests near 300 K, some in PBEsol, crystals that were too anharmonic for this method or had imaginary modes came out at 0.3 to 4 times the measured value."}, "notes": ["The crystal is taken as perfectly ordered, and any mixing of its elements on one kind of site, as in a solid solution, would usually lower the conductivity, and greatly if their masses differ widely.", "An element's sites are numbered in the order in which the structure lists them.", "The remaining notes are on the crystal's structure and ground state.", "In a wide-gap oxide of Ti, V, Nb, Ta, Mo or W, the gap in r²SCAN is typically 0 to 15% below the measured edge of absorption, by our tests."], "caution": "Some of these results are doubtful; see the notes after them.", "values": {"conductivity_W_per_m_K": null}, "structure": {"cell": {"a": 12.541, "b": 9.048, "c": 9.13}, "sites": [["Al", "8d", 0.1195, 0.2502, 0.0356], ["Mo", "4c", 0, 0.5242, 0.25], ["Mo", "8d", 0.1452, 0.1019, 0.3799], ["O", "8d", 0.0208, 0.1796, 0.4239], ["O", "8d", 0.0628, 0.3652, 0.8825], ["O", "8d", 0.0965, 0.4102, 0.1667], ["O", "8d", 0.1401, 0.0906, 0.9069], ["O", "8d", 0.1722, 0.1365, 0.1935], ["O", "8d", 0.2439, 0.1802, 0.4929]], "relaxed_in": "r²SCAN", "starting_structure": "a calculated one from the Materials Project"}, "ground_state": {"method": "r²SCAN", "program": "dft", "energy_above_hull_meV_per_atom": 0, "magnetic_order": "none"}, "notes_on_the_results": {"notes": ["The conductivity isn't settled, since the fitted force constants give imaginary phonons, among them one of 7i cm⁻¹ at Γ, with 92% of its kinetic energy on O (25% on O4 and 19% on O1), which may be the fit's error or a real instability.", "With the imaginary modes simply left out, phono3py gives 1.4 W/(m K) at 600 K, as a mean over directions, with principal values from 1.2 to 1.6. That is by relaxation times and tunnelling, and without four-phonon scattering. It may be far off, and counts as no value. In our test in DFT, five real crystals with modes of up to 110i cm⁻¹ came out at 0.3 to 1.9 times their measured conductivities.", "In its harmonic spectrum, by frozen waves, a mode at Γ or on the zone's boundary is too soft, beside the calculation's noise, to be sure of its frequency or that it's real."]}, "run_times": {"this_property": ["Drawing of randomly displaced supercells: 8 s on 4 vCPUs (AMD EPYC).", "r²SCAN single point, 40 runs: from 16 s (204 atoms, 1 k-point) to 1.8 min (340 atoms, 2 k-points) on 16 vCPUs (AMD EPYC), summing to 33 min.", "r²SCAN DFPT permittivity and Born charges with their ground state (68 atoms, 8 k-points, further k-points of its own for the field's response): 70 s on 16 vCPUs (AMD EPYC).", "phono3py, harmonic phonons, after a fit of force constants to given forces (68 atoms, 75 q-points): 6.7 min on 16 vCPUs (AMD EPYC).", "phono3py, phonon Boltzmann transport by relaxation times with three-phonon scattering, after a fit of force constants to given forces (68 atoms, 75 q-points): 12 min on 16 vCPUs (AMD EPYC).", "Together these used 14 vCPU-hours."]}}